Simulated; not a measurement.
{"formula": "V6O13", "space_group": "C2/m", "property": "magnetic moments under pressure", "method": {"name": "r²SCAN+U (U = 1 eV on V), from cells of slightly less and more volume with the shape and atoms relaxed, at 0 K", "program": "dft", "known_error": "In our tests of r²SCAN on three strongly magnetic metals, the net moment's fall with pressure was within 12% of the measured one in two of them, but three times too small in YFe₂, and in 29 crystals whose d ln m/d ln V was 1 or more, another meta-GGA found no magnetic order in half, and typically differed by a factor of two in the rest."}, "notes": ["The remaining notes are on the crystal's structure and ground state.", "r²SCAN+U can choose the wrong magnetic order, or give one to a crystal that really has none.", "A U can give moments to a compound with one d electron that really has none, as it does the metal SrVO₃, and VO₂, whose ions really pair."], "caution": "The crystal's structure or ground state is in some doubt; see the notes after the results.", "values": {"log_moment_slope_with_log_volume": 0.21, "hydrostatic_bulk_modulus_GPa": 175}, "structure": {"cell": {"a": 11.917, "b": 3.662, "c": 10.145, "beta": 100.83}, "sites": [["V", "4i", 0.0868, 0, 0.6386], ["V", "4i", 0.1474, 0, 0.0019], ["V", "4i", 0.2125, 0, 0.364], ["O", "2a", 0, 0, 0], ["O", "4i", 0.0607, 0, 0.4069], ["O", "4i", 0.1135, 0, 0.8033], ["O", "4i", 0.1772, 0, 0.1987], ["O", "4i", 0.2482, 0, 0.591], ["O", "4i", 0.3196, 0, 0.9991], ["O", "4i", 0.3806, 0, 0.3852]], "relaxed_in": "r²SCAN+U (U = 1 eV on V)", "starting_structure": "a measured one from the Crystallography Open Database"}, "ground_state": {"method": "r²SCAN+U", "program": "dft", "energy_above_hull_meV_per_atom": 0, "magnetic_order": "ferromagnetic", "kind_of_order_is_decided_in_this_method": false}, "notes_on_the_results": {"notes": ["With 2% less and more volume (steps of 0.02 in ln V), and the shape and atoms relaxed, in the same magnetic order, the pressure changes by +3.72 and −3.28 GPa, which is a bulk modulus of 175 GPa. Each 1% of volume changes a by 0.32%, b by 0.24% and c by 0.45%, and the angles too.", "The integral of the spin density's size, which is 0.32 μB per atom, changes by −0.48% when squeezed and by +0.38% when stretched, so d ln m/d ln V is 0.21. The net moment doesn't change.", "The remaining notes are on the crystal's structure and ground state.", "The magnetic order is undecided, since the lowest states are too close to rank with confidence.", "The crystal comes out as a metal with its U, which suits insulators: a U favours moments, and an order of charges or orbitals that would open a gap can be missed."]}, "run_times": {"this_property": ["r²SCAN+U relaxation in a fixed cell, 9 runs (19 atoms, 432 k-points, spin-polarised): from 95 s (3 steps) to 7.7 min (6 steps) on 16 vCPUs, summing to 40 min."]}}